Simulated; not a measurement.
{"property": "capture of carriers at a defect's level", "host": "β-Si₃N₄", "formula": "Si3N4", "space_group": "P6_3/m", "defect": "Hf on a site of Si next to P on a site of Si", "symbol": "Hf_Si–P_Si", "level": "(0/-1)", "method": "Every value is calculated by DFT, and not measured, in our plane-wave PAW DFT code. Each is under its method's name: the screened hybrid HSE06; DD-r²SCAN, which is r²SCAN with a share of 1/ε∞ = 0.248 of unscreened exact exchange; the middle-range hybrid HISS; or plain r²SCAN, whose gap is too narrow. The cell has 168 sites, on r²SCAN's lattice, with one mean-value k-point and smooth cutoffs centred on 480 eV (HSE06 and HISS) and 510 eV (DD-r²SCAN and r²SCAN). Each charge's start came from a search of many sites, shapes and spins in r²SCAN and HSE06, on an earlier build. HSE06 relaxed those starts. To find two states that a downhill path joins, one charge's structure is then given the other charge and relaxed. Each method relaxed both states at those spins, and followed each along the line through the minima, with closed shells kept unpolarised. Lower electronic states were searched for at both minima's structures, and not at the other points. The points take a looser SCF tolerance than the default, which moved a test's energy by under 0.2 meV. Where the carrier leaves its orbital on the defect, the difference of the two curves is extended as a straight line. Levels have Kumagai and Oba's correction (Phys. Rev. B 89, 195205), and count from that method's own band edges. The ions beyond the cell are added, as a second vibration that a point charge displaces, to the relaxation energies, Huang–Rhys factors, light, barriers and cross-sections. Cross-sections follow Alkauskas, Yan and Van de Walle (Phys. Rev. B 90, 075202), on each method's anharmonic curves. All take HSE06's electron–phonon coupling with the bands within 26 meV of the edge, uncorrected for the cell's charge, and a point charge's Sommerfeld factor at HSE06's harmonic mean mass. That analysis is by our own code. There is no spin–orbit coupling, dispersion term, vibrational entropy or narrowing of the gap by vibrations.", "lab_check": {"result": "This kind missed most of the marks that were set before it was compared with measurements. Only its levels passed. The figures are HSE06's, mostly for Si, Ge and GaN, and no gate oxide or silicon nitride was checked.", "levels": "Passed in HSE06 and DD-r²SCAN, and missed in the other two. 55 of 57 were found, and missed by 0.13 eV on average (10% of the gap), and by up to 0.67. DD-r²SCAN's missed by 0.13, HISS's by 0.18 and r²SCAN's by 0.28. Differences within a host missed by 0.14 eV, which is 90% of their mean size, though those over 0.2 eV had the right sign in 93% of pairs. The only three in oxides (Ga₂O₃ and ZnO) were all about 0.4 eV too shallow (34 to 71% of their depth). HSE06's gaps of GaN and AlN are 8% too narrow, and the other hybrids' 5 to 16% too wide. Oxides' gaps may be further off.", "relaxation_energies": "Missed. 20 were too large by 0.17 eV on average (53% of the measured mean), as an offset and not a factor, and the other hybrids' were larger still. In GaN about 0.07 eV of that comes from how the measured ones are defined. Changes within a host were good to 28%, and those over 0.1 eV had the right sign in 96% of pairs. Ten phonon energies were 37% too low, largely as they leave out the ions beyond the cell.", "light": "Missed. All 16 energies were too low, by 0.45 eV on average (17%; DD-r²SCAN's missed by 12% and HISS's by 11%) and by up to 1.3 in ZnO, though changes over 0.2 eV within a host all had the right sign. Ten widths in GaN were within 11% on average, but their order was unreliable.", "cross_sections": "Missed badly. 30 of 44 got a value. The 16 that release under three times their relaxation energy were off by a median factor of 10, and by up to 10⁵. The other 14 were off by a median factor of about 6,000, and by up to 10¹⁰ or more, nearly all too low, as were all 7 at attractive centres.", "barriers": "Missed. The cross-sections' own had a value for only 11, which missed by 0.02 eV on average, or as much as their size. Of the 16 classical barriers on the curves, 8 were under 0.1 eV, and the rest were 0.12 to 2.3 eV. So a high barrier or a small cross-section here doesn't show that the real capture is slow."}, "known_error": "A random sample, of 69 levels of 25 defects, was repeated in HSE06 in a cell about twice as large, at one k-point. In gaps over 2 eV the levels moved by 0.3% of the gap on average, the relaxation energies by 1.5% of their mean and the barriers by 5% of theirs. In narrower gaps those were 1.3%, 7% and 27%, the last mostly in a few cases. Cross-sections typically moved under twofold, but at worst by over 10⁵ (in Ge). By the later, fuller set of those repeats, about one in nine distances between the minima, and one in seven Huang–Rhys factors, moved by 10% or more. Searching 26 crossings in all coordinates changed their barriers by about 20% of their mean, and lowered 5 by over 0.1 eV. In a small cell, VASP's HSE06 repeated 172 sums of the two relaxation energies to 0.3% of their mean in the wider gaps, and to 0.5% in the narrower. In one more it ended in another electronic state, and was 55% higher. A barrier that rests on an extended curve is rough. Searching 61 defects again, with three times the random moves, found a lower state at 7 of their 183 stable charges (4%).", "definitions": "Q is the mass-weighted distance along the straight line from the higher charge's minimum (x = 0) to the lower's (x = 1). A charge's relaxation energy is its energy at the other's structure above its own minimum. Its phonon energy is from the cell's curvature along Q about that minimum, and its Huang–Rhys factor counts the phonons in its relaxation. A barrier on the curves is the least classical energy at which the two states meet, with the carrier at its band's edge. Tunnelling or a crossing off the line can make a real activation energy far lower, and a repulsive centre's field adds to it. Marcus's is (released − λ)²/4λ, for the mean relaxation energy λ, where the two are within twofold. A capture is inverted if it releases more than the final charge's relaxation energy. Light's energies are vertical ones, between the level and that band's edge. They're given where they lie in the gap and both charges keep the carrier on the defect, and don't show that it glows. A width is at half height, for a Gaussian. It takes one vibration along the line for all those in the cell, and so is narrower than they would give wherever soft and stiff ones both take part. A cross-section is for direct capture by many phonons alone, into one final structure, and is the coefficient over √(3kT/m), with the density-of-states mass. It leaves out capture through excited or hydrogen-like states, other vibrations, Auger capture and light, so a real one can be far larger. The carrier is taken to be in its band, though many oxides trap holes by themselves. A host's atom between the sites, with an empty site beside it, has sometimes just swung aside by about 1 Å, with its bonds whole. A small v is a vacancy.", "notes_with_values_in_HSE06_unless_they_name_another_method": ["Some of these results are doubtful; see the notes after them."], "band_gap_eV": {"HSE06": 5.77, "DD-r²SCAN": 6.95, "HISS": 6.62, "r²SCAN": 4.99}, "level_above_valence_band_eV": {"HSE06": 2.74, "DD-r²SCAN": 3.39, "HISS": 3.29, "r²SCAN": 2.24}, "distance_between_the_minima_u½Å": {"HSE06": 6.75, "DD-r²SCAN": 6.8, "HISS": 6.84, "r²SCAN": 6.74}, "longest_move_of_an_atom_Å": {"HSE06": 0.79, "DD-r²SCAN": 0.78, "HISS": 0.78, "r²SCAN": 0.79}, "part_of_each_relaxation_energy_from_ions_beyond_the_cell_eV": 0.21, "states": [{"charge": 0, "net_spin_μB": 1, "structure_in_HSE06": "One Hf lies on a 4-fold site of Si, with 5 N at 1.99 to 2.73 Å. One P lies 0.32 Å from a 4-fold site of Si, with 4 N at 1.64 to 1.82 Å. Those two atoms are 3.06 Å apart.", "relaxation_energy_eV": {"HSE06": 1.51, "DD-r²SCAN": 1.58, "HISS": 1.59, "r²SCAN": 1.51}, "phonon_energy_meV": {"HSE06": 37, "DD-r²SCAN": 36, "HISS": 37, "r²SCAN": 35}, "Huang_Rhys_factor": {"HSE06": 37.0, "DD-r²SCAN": 40.0, "HISS": 39.0, "r²SCAN": 39.0}}, {"charge": -1, "net_spin_μB": 0, "structure_in_HSE06": "One Hf lies 0.54 Å from a 4-fold site of Si, with 5 N at 2.01 to 2.30 Å. One P lies between the sites, with 3 N at 1.62 to 1.70 Å and 2 Si at 2.47 Å. A 4-fold site of Si is empty, 2.49 Å from the Hf and 1.07 Å from the P. Those two atoms are 3.24 Å apart.", "relaxation_energy_eV": {"HSE06": 2.47, "DD-r²SCAN": 2.63, "HISS": 2.74, "r²SCAN": 2.31}, "phonon_energy_meV": {"HSE06": 34, "DD-r²SCAN": 35, "HISS": 35, "r²SCAN": 34}, "Huang_Rhys_factor": {"HSE06": 68.0, "DD-r²SCAN": 72.0, "HISS": 75.0, "r²SCAN": 63.0}}], "electron_capture": {"reaction": "Hf_Si–P_Si(0) + e⁻ → Hf_Si–P_Si(-1)", "centre": "neutral", "energy_released_eV": {"HSE06": 3.03, "DD-r²SCAN": 3.56, "HISS": 3.33, "r²SCAN": 2.75}, "Marcus's_barrier_eV": {"HSE06": 0.14, "DD-r²SCAN": 0.25, "HISS": 0.16, "r²SCAN": 0.09}, "emitted_light_eV": {"HSE06": 0.56, "DD-r²SCAN": 0.93, "HISS": 0.59, "r²SCAN": 0.44}, "its_width_at_0_K_eV": {"HSE06": 0.4, "DD-r²SCAN": 0.41, "HISS": 0.41}, "absorbed_light_that_frees_the_carrier_eV": {"HSE06": 4.54, "DD-r²SCAN": 5.13, "HISS": 4.92, "r²SCAN": 4.26}, "doubts_on_the_cross_section": "With the coupling at Hf_Si–P_Si(0) instead, HSE06 gives 1.9e-17 cm².", "direct_multiphonon_cross_section_at_300_K_cm²": {"HSE06": 1.6e-14, "DD-r²SCAN": 2.6e-16, "HISS": 1.3e-14, "r²SCAN": 4.9e-14}, "its_range_among_the_hybrids_in_decades": 1.8, "in_HSE06": {"coupling_eV_per_u½Å": 0.079, "coupling_taken_at": "Hf_Si–P_Si(-1)", "Sommerfeld_factor_at_300_K": 1.0, "coefficient_at_300_K_cm³_per_s": 2.2e-07, "cross_section_cm²": {"150 K": 2.2e-14, "450 K": 1.5e-14}, "its_activation_energy_near_300_K_eV": -0.01}}, "hole_capture": {"reaction": "Hf_Si–P_Si(-1) + h⁺ → Hf_Si–P_Si(0)", "centre": "attractive", "energy_released_eV": {"HSE06": 2.74, "DD-r²SCAN": 3.39, "HISS": 3.29, "r²SCAN": 2.24}, "Marcus's_barrier_eV": {"HSE06": 0.07, "DD-r²SCAN": 0.2, "HISS": 0.15, "r²SCAN": 0.01}, "emitted_light_eV": {"HSE06": 1.23, "DD-r²SCAN": 1.82, "HISS": 1.7, "r²SCAN": 0.73}, "its_width_at_0_K_eV": {"HSE06": 0.47, "DD-r²SCAN": 0.48, "HISS": 0.49, "r²SCAN": 0.47}, "absorbed_light_that_frees_the_carrier_eV": {"HSE06": 5.21, "DD-r²SCAN": 6.03, "HISS": 6.03, "r²SCAN": 4.55}, "doubts_on_the_cross_section": "An attractive centre often captures much faster through its hydrogen-like states.", "direct_multiphonon_cross_section_at_300_K_cm²": {"HSE06": 5.1e-18, "DD-r²SCAN": 1.2e-21, "HISS": 8.3e-21, "r²SCAN": 1.7e-15}, "its_range_among_the_hybrids_in_decades": 3.6, "in_HSE06": {"coupling_eV_per_u½Å": 0.0079, "coupling_taken_at": "Hf_Si–P_Si(0)", "Sommerfeld_factor_at_300_K": 21.0, "coefficient_at_300_K_cm³_per_s": 5.9e-11, "cross_section_cm²": {"150 K": 5.8e-18, "450 K": 6.8e-18}, "its_activation_energy_near_300_K_eV": 0.01}}, "agreement_between_methods": {"the_level_lies": {"in the gap's lower half": "HSE06, DD-r²SCAN, HISS and r²SCAN"}, "the_lower_barrier_on_the_curves_is": {"the electron's": "HSE06, DD-r²SCAN, HISS and r²SCAN"}, "the_electron's_capture_is": {"inverted": "HSE06, DD-r²SCAN, HISS and r²SCAN"}, "the_hole's_capture_is": {"inverted": "HSE06, DD-r²SCAN, HISS and r²SCAN"}, "range_of_λ_among_the_hybrids_as_percent_of_its_mean": 8}, "atoms_in_HSE06": {"orbital_that_takes_the_carrier": "By Löwdin's projections at x = 0.43 and one k-point, which can make like atoms differ, it has 47% on P1 (mostly p), 10% on N2 (mostly p) and 10% on N3 (mostly p), and 2% on the half of the atoms that is furthest from the defect.", "bonds_and_near_distances_that_change_most_Å_from_0_to_-1": ["N4–P1 1.817 → 2.913", "N4–Hf1 2.735 → 2.301", "Si1–P1 2.790 → 2.468", "Si2–P1 2.793 → 2.471", "N7–Hf1 2.021 → 2.190", "Si3–N4 1.812 → 1.703"], "columns": "atom | place at x = 0, in Å from the defect's middle | move to x = 1, in Å | moments at x = 0 and 1, in μB | Bader charges likewise", "nearest_atoms": ["Hf1 | -1.50 0.31 0.00 | 0.29 0.07 -0.01 | 0.02 0.00 | 2.46 2.53", "P1 | 1.50 -0.31 0.00 | 0.18 -0.77 0.00 | 0.36 0.00 | 2.88 2.20", "N1 | 0.02 -1.01 0.00 | 0.05 -0.21 0.00 | 0.02 0.00 | -2.18 -2.20", "N2 | 2.15 -0.45 1.59 | 0.02 0.03 -0.10 | 0.14 0.00 | -2.29 -2.32", "N3 | 2.15 -0.45 -1.60 | 0.02 0.02 0.10 | 0.14 0.00 | -2.29 -2.32", "N4 | 0.99 1.44 0.00 | -0.30 0.23 0.00 | 0.01 0.00 | -2.25 -2.26", "N5 | -1.73 1.33 -1.69 | -0.03 0.02 0.01 | 0.00 0.00 | -2.21 -2.21", "N6 | -1.73 1.33 1.69 | -0.03 0.02 -0.02 | 0.00 0.00 | -2.21 -2.21", "N7 | -3.17 -0.82 0.01 | 0.11 0.03 -0.01 | 0.00 0.00 | -2.21 -2.26", "Si1 | 3.67 -1.27 1.46 | 0.00 -0.05 -0.03 | 0.04 0.00 | 3.18 3.17", "Si2 | 3.67 -1.27 -1.47 | 0.00 -0.05 0.03 | 0.04 0.00 | 3.18 3.17", "N8 | 1.06 -3.42 0.01 | -0.10 -0.24 0.00 | 0.01 0.00 | -2.41 -2.39", "Si3 | 1.02 2.50 1.46 | -0.09 0.07 -0.04 | 0.00 0.00 | 3.17 3.18"]}, "curves_in_HSE06": {"columns": "x | Q in u½Å | the cell's energy in eV above its own minimum, of Hf_Si–P_Si(0) | of Hf_Si–P_Si(-1). Brackets mark a point that the curve leaves out, as one charge's electrons are changing their state there or before it, and a dash one that wasn't obtained.", "points": ["-0.39 | -2.66 | 2.685 | 5.359", "-0.32 | -2.16 | 1.452 | 4.065", "-0.23 | -1.58 | 0.606 | 3.140", "-0.21 | -1.43 | 0.466 | 2.978", "0.00 | 0.00 | 0.000 | 2.265", "0.14 | 0.97 | 0.079 | 2.087", "0.29 | 1.93 | 0.223 | 1.809", "0.43 | 2.90 | 0.375 | 1.381", "0.57 | 3.86 | 0.526 | 0.900", "0.71 | 4.82 | 0.697 | 0.452", "0.86 | 5.79 | 0.937 | 0.125", "1.00 | 6.75 | 1.305 | 0.000", "1.16 | 7.80 | 1.904 | 0.166", "1.29 | 8.73 | 2.633 | 0.609", "1.44 | 9.72 | 3.631 | 1.399", "1.60 | 10.78 | (4.944) | 2.589"]}, "host_crystal": {"primitive_cell_Å": ["0.0000 0.0000 -2.9061", "3.8027 -6.5865 0.0000", "-7.6055 0.0000 0.0000"], "supercell_matrix": [[0, 2, 1], [0, 1, -1], [-4, -1, 0]], "nearest_image_Å": 13.2, "means_over_directions_in_r²SCAN": {"optical_permittivity": 4.02, "static_permittivity": 7.75, "mean_longitudinal_optical_phonon_meV": 130}, "masses_of_one_band_and_valley_in_HSE06": {"electron": {"density_of_states": 0.71, "harmonic_mean": 0.47}, "hole": {"density_of_states": 1.0, "harmonic_mean": 0.96}}}, "notes_on_the_results": {"notes_with_values_in_HSE06_unless_they_name_another_method": ["This Hf_Si–P_Si(0) lies 0.66 eV above the lowest that was found at that charge, and so is metastable. The level between the two charges' lowest states is at 3.40 eV from the valence band's edge.", "Hf_Si–P_Si(0) is never the lowest charge (a negative U), by at least 0.28 eV: +1 and -1 are equal at 3.68 eV from the valence band's edge.", "In Hf_Si–P_Si(-1), P has left its site.", "At the other charge's structure Hf_Si–P_Si(-1) has a lower electronic state than the one whose values are given: by 0.06 eV in HSE06 (net spin 0 μB), 0.16 eV in DD-r²SCAN (net spin 0 μB) and 0.16 eV in HISS (net spin 0 μB).", "In HSE06, DD-r²SCAN, HISS and r²SCAN an atom moves by over 0.6 Å, so one straight vibration describes the change only roughly."]}, "run_times": ["HSE06 relaxation and search for lower electronic states in our DFT code, 4 runs (168 atoms): 20 to 33 s each on one H100.", "HSE06 in our DFT code: both charges' relaxations, the points of both curves, and the searches for lower electronic states (168 atoms): 162 s on one H100.", "HSE06 relaxation of the perfect supercell, and band edges in the primitive cell, in our DFT code (168 atoms): 27 s on one H200.", "HSE06 electron–phonon couplings with the band edges in our DFT code (168 atoms): 99 s on one H100.", "DD-r²SCAN in our DFT code: both charges' relaxations, the points of both curves, and the searches for lower electronic states (168 atoms): 261 s on one H100.", "DD-r²SCAN relaxation of the perfect supercell, and band edges in the primitive cell, in our DFT code (168 atoms): 17 s on one H200.", "HISS in our DFT code: both charges' relaxations, the points of both curves, and the searches for lower electronic states (168 atoms): 297 s on one H100.", "HISS relaxation of the perfect supercell, and band edges in the primitive cell, in our DFT code (168 atoms): 37 s on one H200.", "r²SCAN in our DFT code: both charges' relaxations, the points of both curves, and the searches for lower electronic states (168 atoms): 827 s on 32 vCPUs (AMD EPYC 9755).", "r²SCAN relaxation of the perfect supercell, and band edges in the primitive cell, in our DFT code (168 atoms): 12 s on 32 vCPUs (AMD EPYC)."]}